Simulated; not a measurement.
{"property": "energy of a planar fault", "host": "CdSe", "host_structure": "wurtzite", "fault": "inclusion of four cubically stacked layers on (0 0 0 1)", "series": ["The inclusion of four cubically stacked layers on (0 0 0 1) in wurtzite crystals", "Planar faults in wurtzite CdSe"], "definition": "The energy is the excess over the perfect crystal, for each unit of the fault's area. The energy is the whole inclusion's, with both its faces. A negative energy means that the faulted crystal lies below the perfect one.", "method": "r²SCAN, with plane waves and PAW, in a periodic cell of 32 atoms with no vacuum, and one fault in its 57 Å. The stacking defines the structure, so none was searched for. The atoms and the cell relaxed along the normal, keeping the threefold symmetry. The plane waves faded out smoothly about a cutoff of 450 eV, with Gaussian smearing of 0.01 eV, and energies are taken to zero width. It was relaxed on 6×6×1 k-points, and its energy is on 11×11×1 (generalised). The DFT code's search for lower electronic states ran on each final structure, and included magnetic ones. HSE06, PBEsol and LDA repeated it as single points on r²SCAN's structures, at 300, 300 and 300 eV. The structures were scaled by 0.992 for PBEsol and 0.980 for LDA, which brings the pure host to that functional's own volume. HSE06 took the coarser mesh, and its energies add r²SCAN's change from that to the finer one. TASK gave band edges alone. There is no spin–orbit coupling, and no vibration or temperature. Neighbours are listed out to 3.24 Å, or to 1.22 times the nearest one's distance if that is more.", "known_errors": "Against measured intrinsic, I2 and single Shockley faults in 20 semiconductors, the median error was 10% (6 mJ/m²) in r²SCAN, 11% in HSE06, 18% in PBEsol and 29% in LDA. r²SCAN missed by a factor of 1.7 to 4.6 in ZnO, where it was low, and in GaN, InN, BeO, ZnS and ZnSe, where it was high. Other stackings' energies weren't checked. Cells half as long again moved 14 faults' energies by 1.2 mJ/m² (0.5%) on average, and at most by 9 (2.5%).", "fault_energy_mJ_per_m2": {"r2SCAN": 2.6, "HSE06": 2.0, "PBEsol": -6.1, "LDA": -12.0}, "agreement": "The methods disagree on the sign. They span 14.6, or 257% of their mean size.", "band_edges": {"about": "These are one-electron levels of the repeated cell, with no exciton. Each shift is from the perfect crystal's edge, aligned by the atoms' potentials midway between faults, and a narrowing over the gap means that the bands overlap. r²SCAN looked for the edges at the crystal's valleys and along lines of the plane's zone, and the other functionals took its best k-points, which are in the cell's first two reciprocal vectors. A share is a level's within 11 Å of a fault's middle, where 38% of the atoms lie. A level that the fault binds weakly or repels depends on the faults' spacing, and on the field that their steps of potential leave between them. A shift away from the gap comes from the repetition, and a lone fault has none. Against 12 measured falls of an exciton's energy at stacking faults, HSE06's narrowing had a median error of 23% (0.03 eV). It was within 15% for six of seven faults in 4H-SiC and 78% too large for the (4,1) fault, and 31 to 52% too small in GaN, ZnO and GaAs. Other boundaries' levels weren't checked. Cells half as long again moved five narrowings by 0.02 eV (14%) on average, and more than doubled 3C-SiC's, which is polar.", "HSE06": {"perfect_gap_eV": 1.547, "narrowing_eV": 0.032, "last_filled_level": {"shift_eV": 0.01, "share_near_a_fault": 0.32, "k_in_the_plane": [0.0, 0.0]}, "first_empty_level": {"shift_eV": -0.022, "share_near_a_fault": 0.44, "k_in_the_plane": [0.0, 0.0]}}, "r2SCAN": {"perfect_gap_eV": 1.111, "narrowing_eV": 0.034, "last_filled_level": {"shift_eV": 0.01, "share_near_a_fault": 0.32, "k_in_the_plane": [0.0, 0.0]}, "first_empty_level": {"shift_eV": -0.023, "share_near_a_fault": 0.44, "k_in_the_plane": [0.0, 0.0]}}, "TASK": {"perfect_gap_eV": 2.112, "narrowing_eV": 0.049, "last_filled_level": {"shift_eV": 0.016, "share_near_a_fault": 0.34, "k_in_the_plane": [0.0, 0.0]}, "first_empty_level": {"shift_eV": -0.033, "share_near_a_fault": 0.48, "k_in_the_plane": [0.0, 0.0]}}, "agreement_on_the_narrowing": "The methods agree on the sign. They span 0.017, or 44% of their mean size."}, "rise_in_an_electron's_potential_energy_across_the_fault_towards_the_cation_face_eV": {"r2SCAN": -0.108, "HSE06": -0.113, "PBEsol": -0.088, "LDA": -0.076}, "at_the_fault_r2SCAN": {"energy_for_each_cell_of_the_plane_meV": 2.7, "area_of_that_cell_ang2": 16.31, "on_the_coarser_mesh_mJ_per_m2": 3.2, "expansion_along_the_normal_ang": 0.004, "before_relaxing_mJ_per_m2": 2.7, "layers_by_cubic_or_hexagonal_stacking": "hhhhhhcccchhhhhh", "nearest_inequivalent_atoms": [{"element": "Se", "height_ang": -3.98, "stacking": "cubic", "neighbours_ang": "4 Cd at 2.657", "bader_charge_e": -0.82}, {"element": "Cd", "height_ang": -3.1, "stacking": "cubic", "neighbours_ang": "4 Se at 2.657", "bader_charge_e": 0.82}, {"element": "Se", "height_ang": -0.44, "stacking": "cubic", "neighbours_ang": "4 Cd at 2.657", "bader_charge_e": -0.82}, {"element": "Cd", "height_ang": 0.44, "stacking": "cubic", "neighbours_ang": "4 Se at 2.657", "bader_charge_e": 0.82}, {"element": "Se", "height_ang": 3.1, "stacking": "cubic", "neighbours_ang": "4 Cd at 2.657", "bader_charge_e": -0.82}, {"element": "Cd", "height_ang": 3.98, "stacking": "cubic", "neighbours_ang": "4 Se at 2.657", "bader_charge_e": 0.82}]}, "perfect_crystal_r2SCAN": {"space_group": "P6_3mc (186)", "unstrained_cell_to_which_the_indices_refer": {"a_ang": 4.34, "b_ang": 4.34, "c_ang": 7.078, "alpha": 90.0, "beta": 90.0, "gamma": 120.0}, "bulk_modulus_at_fixed_shape_and_sites_GPa": 51, "unstrained_gap_eV": 1.11, "atoms": [{"element": "Se", "neighbours_ang": "3 Cd at 2.655, 1 Cd at 2.661", "bader_charge_e": -0.83}, {"element": "Cd", "neighbours_ang": "3 Se at 2.655, 1 Se at 2.661", "bader_charge_e": 0.83}]}, "structure_r2SCAN": {"space_group": "R3m (160)", "cell_ang": [[4.34, 0.0, 0.0], [2.17, 3.758, 0.0], [-2.17, 1.253, 56.628]], "atoms_ang": ["Cd 0.000 0.000 0.000", "Se 2.170 3.758 2.659", "Cd 4.340 2.506 3.539", "Se 4.340 2.506 6.199", "Cd 2.170 3.758 7.079", "Se 2.170 3.758 9.738", "Cd 4.340 2.506 10.618", "Se 4.340 2.506 13.278", "Cd 2.170 3.758 14.158", "Se 2.170 3.758 16.817", "Cd 4.340 2.506 17.697", "Se 4.340 2.506 20.357", "Cd 2.170 3.758 21.234", "Se 2.170 3.758 23.893", "Cd 2.170 1.253 24.773", "Se 2.170 1.253 27.431", "Cd 0.000 2.506 28.311", "Se 0.000 2.506 30.970", "Cd 2.170 3.758 31.850", "Se 2.170 3.758 34.508", "Cd 2.170 1.253 35.391", "Se 2.170 1.253 38.050", "Cd 2.170 3.758 38.930", "Se 2.170 3.758 41.590", "Cd 2.170 1.253 42.470", "Se 2.170 1.253 45.129", "Cd 2.170 3.758 46.009", "Se 2.170 3.758 48.669", "Cd 2.170 1.253 49.549", "Se 2.170 1.253 52.208", "Cd 2.170 3.758 53.088", "Se 2.170 3.758 55.748"]}, "run_times": ["r²SCAN relaxation of the perfect crystal, in the DFT code (4 atoms): 20 s on 8 vCPUs (AMD EPYC).", "r²SCAN relaxation of a fault, with single points of it and of the perfect crystal, in the DFT code (32 atoms): 546 s on 16 vCPUs (Intel Xeon).", "HSE06 single points on r²SCAN's structures, in the DFT code (32 atoms): 925 s on 16 vCPUs (Intel Xeon).", "PBEsol search for the perfect crystal's volume, in the DFT code (4 atoms): 10 s on 8 vCPUs (Intel Xeon).", "PBEsol single points on r²SCAN's structures, in the DFT code (32 atoms): 169 s on 16 vCPUs (Intel Xeon 6975P-C).", "LDA search for the perfect crystal's volume, in the DFT code (4 atoms): 13 s on 8 vCPUs (Intel Xeon).", "LDA single points on r²SCAN's structures, in the DFT code (32 atoms): 207 s on 16 vCPUs (Intel Xeon 6975P-C).", "TASK single points on r²SCAN's structures, in the DFT code (32 atoms): 353 s on 16 vCPUs (AMD EPYC)."]}